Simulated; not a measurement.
{"formula": "C14H18N4", "space_group": "Pc", "property": "electric field gradients and quadrupole couplings", "method": {"name": "r²SCAN+rVV10", "program": "dft", "known_error": "In our tests on 74 crystals, 83 quadrupole couplings of various elements lay typically 10% from the measured ones, and within 25% four times in five, though small ones can be far off."}, "notes": ["The gradients are for atoms at rest. Vzz is the tensor's principal value of largest size. A coupling is the size of eQVzz/h, for the isotope's tabulated quadrupole moment Q (Stone, IAEA, INDC(NDS)-0833, 2021). A site's number counts its element's sites in the structure's order.", "Our tests had no ²H, and no ¹⁴N in a molecule. Where water or a CH₃, NH₃ or NH₄ group turns, a measured coupling is an average, and can be far smaller.", "The remaining notes are on the crystal's structure and ground state.", "In a crystal of molecules, the gap in r²SCAN+rVV10 was typically 35 to 45% narrower than by G₀W₀ in our tests."], "values": {"sites": {"C1": {"Vzz_1e21_V_per_m2": 1.08, "asymmetry": 0.53}, "C2": {"Vzz_1e21_V_per_m2": 2.9, "asymmetry": 0.13}, "C3": {"Vzz_1e21_V_per_m2": 1.95, "asymmetry": 0.43}, "C4": {"Vzz_1e21_V_per_m2": -2.39, "asymmetry": 0.26}, "C5": {"Vzz_1e21_V_per_m2": 2.34, "asymmetry": 0.18}, "C6": {"Vzz_1e21_V_per_m2": -2.57, "asymmetry": 0.19}, "C7": {"Vzz_1e21_V_per_m2": 2.48, "asymmetry": 0.14}, "C8": {"Vzz_1e21_V_per_m2": 2.09, "asymmetry": 0.31}, "C9": {"Vzz_1e21_V_per_m2": 2.36, "asymmetry": 0.22}, "C10": {"Vzz_1e21_V_per_m2": 2.24, "asymmetry": 0.41}, "C11": {"Vzz_1e21_V_per_m2": 2.01, "asymmetry": 0.36}, "C12": {"Vzz_1e21_V_per_m2": 2.43, "asymmetry": 0.31}, "C13": {"Vzz_1e21_V_per_m2": 2.19, "asymmetry": 0.29}, "C14": {"Vzz_1e21_V_per_m2": 1.78, "asymmetry": 0.43}, "H1": {"Vzz_1e21_V_per_m2": 2.9, "asymmetry": 0.09, "isotope": "2H", "quadrupole_coupling_size_MHz": 0.2, "highest_NQR_line_MHz": 0.155}, "H2": {"Vzz_1e21_V_per_m2": 2.86, "asymmetry": 0.08, "isotope": "2H", "quadrupole_coupling_size_MHz": 0.198, "highest_NQR_line_MHz": 0.152}, "H3": {"Vzz_1e21_V_per_m2": 2.65, "asymmetry": 0.21, "isotope": "2H", "quadrupole_coupling_size_MHz": 0.183, "highest_NQR_line_MHz": 0.147}, "H4": {"Vzz_1e21_V_per_m2": 2.94, "asymmetry": 0.07, "isotope": "2H", "quadrupole_coupling_size_MHz": 0.203, "highest_NQR_line_MHz": 0.156}, "H5": {"Vzz_1e21_V_per_m2": 2.94, "asymmetry": 0.07, "isotope": "2H", "quadrupole_coupling_size_MHz": 0.203, "highest_NQR_line_MHz": 0.156}, "H6": {"Vzz_1e21_V_per_m2": 2.72, "asymmetry": 0.06, "isotope": "2H", "quadrupole_coupling_size_MHz": 0.188, "highest_NQR_line_MHz": 0.144}, "H7": {"Vzz_1e21_V_per_m2": 2.76, "asymmetry": 0.07, "isotope": "2H", "quadrupole_coupling_size_MHz": 0.191, "highest_NQR_line_MHz": 0.147}, "H8": {"Vzz_1e21_V_per_m2": 2.7, "asymmetry": 0.05, "isotope": "2H", "quadrupole_coupling_size_MHz": 0.186, "highest_NQR_line_MHz": 0.142}, "H9": {"Vzz_1e21_V_per_m2": 2.62, "asymmetry": 0.05, "isotope": "2H", "quadrupole_coupling_size_MHz": 0.181, "highest_NQR_line_MHz": 0.138}, "H10": {"Vzz_1e21_V_per_m2": 2.55, "asymmetry": 0.07, "isotope": "2H", "quadrupole_coupling_size_MHz": 0.177, "highest_NQR_line_MHz": 0.136}, "H11": {"Vzz_1e21_V_per_m2": 2.72, "asymmetry": 0.06, "isotope": "2H", "quadrupole_coupling_size_MHz": 0.188, "highest_NQR_line_MHz": 0.144}, "H12": {"Vzz_1e21_V_per_m2": 2.56, "asymmetry": 0.04, "isotope": "2H", "quadrupole_coupling_size_MHz": 0.177, "highest_NQR_line_MHz": 0.135}, "H13": {"Vzz_1e21_V_per_m2": 2.54, "asymmetry": 0.06, "isotope": "2H", "quadrupole_coupling_size_MHz": 0.175, "highest_NQR_line_MHz": 0.134}, "H14": {"Vzz_1e21_V_per_m2": 2.73, "asymmetry": 0.05, "isotope": "2H", "quadrupole_coupling_size_MHz": 0.188, "highest_NQR_line_MHz": 0.143}, "H15": {"Vzz_1e21_V_per_m2": 2.61, "asymmetry": 0.06, "isotope": "2H", "quadrupole_coupling_size_MHz": 0.18, "highest_NQR_line_MHz": 0.138}, "H16": {"Vzz_1e21_V_per_m2": 2.67, "asymmetry": 0.04, "isotope": "2H", "quadrupole_coupling_size_MHz": 0.184, "highest_NQR_line_MHz": 0.14}, "H17": {"Vzz_1e21_V_per_m2": 2.75, "asymmetry": 0.11, "isotope": "2H", "quadrupole_coupling_size_MHz": 0.19, "highest_NQR_line_MHz": 0.148}, "H18": {"Vzz_1e21_V_per_m2": 2.92, "asymmetry": 0.03, "isotope": "2H", "quadrupole_coupling_size_MHz": 0.202, "highest_NQR_line_MHz": 0.153}, "N1": {"Vzz_1e21_V_per_m2": -5.41, "asymmetry": 0.48, "Vzz_axis": "at 86° to the line to its nearest atom, an H", "isotope": "14N", "quadrupole_coupling_size_MHz": 2.67, "highest_NQR_line_MHz": 2.33}, "N2": {"Vzz_1e21_V_per_m2": -10.3, "asymmetry": 0.04, "Vzz_axis": "at 71° to its shortest bond (to C)", "isotope": "14N", "quadrupole_coupling_size_MHz": 5.07, "highest_NQR_line_MHz": 3.86}, "N3": {"Vzz_1e21_V_per_m2": -11.6, "asymmetry": 0.36, "Vzz_axis": "at 79° to its shortest bond (to N)", "isotope": "14N", "quadrupole_coupling_size_MHz": 5.73, "highest_NQR_line_MHz": 4.82}, "N4": {"Vzz_1e21_V_per_m2": -10.1, "asymmetry": 0.39, "Vzz_axis": "at 44° to its shortest bond (to C)", "isotope": "14N", "quadrupole_coupling_size_MHz": 4.98, "highest_NQR_line_MHz": 4.22}}}, "structure": {"cell": {"a": 7.336, "b": 6.477, "c": 13.686, "beta": 110.19}, "sites": [["C", "2a", 0, 0.0209, 0], ["C", "2a", 0.0529, 0.2519, 0.6478], ["C", "2a", 0.0689, 0.0608, 0.6042], ["C", "2a", 0.0687, 0.2215, 0.0081], ["C", "2a", 0.143, 0.2807, 0.7541], ["C", "2a", 0.1775, 0.0987, 0.17], ["C", "2a", 0.2501, 0.1212, 0.8177], ["C", "2a", 0.2683, 0.0704, 0.2768], ["C", "2a", 0.4302, 0.3474, 0.5226], ["C", "2a", 0.5902, 0.3371, 0.7085], ["C", "2a", 0.6275, 0.369, 0.112], ["C", "2a", 0.6466, 0.465, 0.8069], ["C", "2a", 0.6978, 0.2388, 0.2102], ["C", "2a", 0.8962, 0.0791, 0.4028], ["H", "2a", 0.0509, 0.3351, 0.9477], ["H", "2a", 0.128, 0.4285, 0.788], ["H", "2a", 0.2724, 0.3887, 0.1282], ["H", "2a", 0.3185, 0.1464, 0.9007], ["H", "2a", 0.3509, 0.1929, 0.3263], ["H", "2a", 0.3289, 0.2278, 0.5276], ["H", "2a", 0.3552, 0.4486, 0.4571], ["H", "2a", 0.489, 0.2164, 0.7123], ["H", "2a", 0.5138, 0.4737, 0.3167], ["H", "2a", 0.5536, 0.275, 0.5071], ["H", "2a", 0.5524, 0.2683, 0.0462], ["H", "2a", 0.5795, 0.1412, 0.2168], ["H", "2a", 0.7202, 0.2637, 0.7007], ["H", "2a", 0.7208, 0.3709, 0.8753], ["H", "2a", 0.7531, 0.4356, 0.0968], ["H", "2a", 0.8119, 0.1368, 0.2037], ["H", "2a", 0.8659, -0.0178, 0.3338], ["H", "2a", 0.9726, 0.3749, 0.598], ["N", "2a", 0.1725, 0.2693, 0.1094], ["N", "2a", 0.4941, 0.468, 0.6184], ["N", "2a", 0.7766, 0.3676, 0.3025], ["N", "2a", 0.8542, 0.2734, 0.3979]], "relaxed_in": "r²SCAN+rVV10", "starting_structure": "a measured one from the Crystallography Open Database"}, "ground_state": {"method": "r²SCAN+rVV10", "program": "dft", "energy_above_hull_meV_per_atom": 186, "magnetic_order": "none"}, "notes_on_the_results": {"notes": ["By Löwdin's projections, N2's p orbital along the axis of Vzz holds 1.64 electrons, and the two across it 1.14 each on average; N3's p orbital along the axis of Vzz holds 1.64 electrons, and the two across it 1.09 each on average; N4's p orbital along the axis of Vzz holds 1.58 electrons, and the two across it 1.11 each on average. These counts move charge from anions to cations, so they compare only between sites with like neighbours, and to about 0.03 electron. In our tests such counts followed large changes of a gradient, but not always those of about 10%.", "The remaining notes are on the crystal's structure and ground state.", "Its volume ends 6% smaller than in the measured structure from which it began. The calculation leaves out thermal and zero-point expansion."]}, "run_times": {"this_property": ["r²SCAN+rVV10 single point with electric field gradients (72 atoms, 60 k-points): 20 s on 16 vCPUs (AMD EPYC).", "r²SCAN+rVV10 single point (72 atoms, 60 k-points): 68 s on 16 vCPUs (Intel Xeon).", "Together these used 23 vCPU-minutes."]}}